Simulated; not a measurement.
{"material": "amorphous SiO₂/largely crystalline HfO₂ with an oxide layer of 50% Lu and 50% Nd", "family": "dipole layers between amorphous silica and largely crystalline hafnia", "design": {"dopant": "Lu", "codopant": "Nd", "share": 50}, "added_cations_1e14_per_cm2": {"Lu": 3.63, "Nd": 3.63}, "method": "Learned potentials made this structure. NEP89 quenched the two films, and PET-MAD relaxed them, and then, with every mass set to 25 u, melted the middle of the stack at 5000 K, held it at 3200 K for 4.5 ps, cooled it to 1400 K in 9 ps and then to 100 K, and relaxed it. r²SCAN in our DFT code at 500 eV (PAW, Γ point, dipole correction) then relaxed it for up to 12 steps, towards 0.12 eV/Å. Atoms tagged 0 stayed where the potentials put them, and those tagged 2 moved as one body. The undoped stacks' and crystalline oxides' values were calculated beforehand in our DFT code, with the same PAW files. A threshold shift is the vacuum step of a blank, which is the same stack with a layer of HfO₂, less this stack's. The learned potential is poor for open 4f shells, so it melted La in place of Nd, and only the DFT relaxation tells the two apart. There Nd is trivalent, with its 4f electrons held in the core, so their levels are left out of the gap.", "check_against_measurements": "This method missed its check: for six elements, differences between mean shifts were 0.32 V off, where 0.25 was allowed and predicting no change gives 0.44. That supports a large change's direction, and not its size. The other quantities are unchecked. No measured shift was compared for Lu. No measured shift was compared for Nd.", "limits": "There is no silicon channel, gate metal or fixed charge, and the layer was put at the interface by hand. The potentials have no explicit long-range electrostatics. PET-MAD's energies favour large dipoles more than r²SCAN's do, so it probably exaggerates differences between layers. The slab's free faces can set its gap. The melt's height is fixed by an assumed volume for each oxide, which the added thickness mostly repeats.", "note": "This is one small glass. Its step scatters from glass to glass by 0.6 to 1.2 V, depending on the layer, so only the mean of many is a prediction. A state's shares are as our DFT code divides it among the atoms, and another division would give other shares.", "caution": "Some of these results are doubtful; see the notes after them.", "zero_of_the_shifts": "The blank only adds HfO₂ to HfO₂, which should shift nothing, yet its vacuum step lies 0.26 ± 0.05 V from that of the stack with no layer, for an unknown cause. So the zero of these shifts is unsure by about that much, and those from the blank were mostly more negative than the measured ones.", "threshold_shift_of_all_cells_V": {"mean": -0.295, "standard_error": 0.064, "cells": 128, "mean_from_the_stack_with_no_layer": -0.03}, "r2SCAN": {"vacuum_step_hafnia_less_silica_eV": -1.044, "slab_gap_eV": 4.564, "highest_filled_state_shares": {"O": 0.95, "Si": 0.0, "Hf": 0.04, "Lu": 0.0, "Nd": 0.0}, "lowest_empty_state_shares": {"O": 0.43, "Si": 0.01, "Hf": 0.51, "Lu": 0.02, "Nd": 0.03}, "threshold_shift_V": -0.746, "largest_force_left_eV_per_angstrom": 0.066, "dopants": {"Lu": {"effective_coordination_number": 5.19, "oxygen_bond_angstrom": 2.206, "share_of_its_oxygens_on_Si": 0.44, "share_of_its_oxygens_on_Hf": 0.56}, "Nd": {"effective_coordination_number": 4.78, "oxygen_bond_angstrom": 2.368, "share_of_its_oxygens_on_Si": 0.72, "share_of_its_oxygens_on_Hf": 0.28}}, "Si_O_Si_bridges": 41, "oxygens_on_one_Si": 14, "O_O_bonds": 0}, "structure_from_the_learned_potentials": {"cell_angstrom": [10.5, 10.5, 29.0], "elements": "O O Si O Si O Si O O O O Si O Si O O Si O O O O O O Si O O O O Si O O O Si Si Si O O Si O O Si O Si O O Si Si O O Si O Si Si O Si Si O O O O O O O O O O O Si O O Si Si Hf O O Hf O Hf Hf O O O O O O Hf O Hf O O O O O Hf Hf O Hf Hf O O Hf Hf O O Hf Hf Hf O O Hf O Hf O O O O O O Hf Hf O O O Hf O Hf O O O O O O O O O O O O Hf O O O Hf Hf O O O Lu O Nd O Lu Lu O O O Nd O O Nd Nd O Lu O", "tags": "11100011000100101010111111001111011110100100110001010000101110011011010122222211221222221121222212211121121121211122221212121121112111112112112111111111111111111111", "positions_angstrom": [[7.831, 3.163, 10.203], [3.343, 7.881, 11.294], [2.347, 6.662, 10.811], [10.055, 2.446, 8.946], [4.059, 4.326, 5.996], [10.076, 6.903, 7.788], [4.884, 8.435, 11.359], [5.886, 4.318, 13.633], [9.13, 8.247, 5.909], [6.52, 6.773, 7.751], [8.006, 0.011, 5.841], [5.178, 0.95, 11.396], [5.602, 4.932, 5.93], [1.937, 6.441, 5.688], [1.268, 7.346, 9.764], [5.473, 0.71, 6.579], [9.237, 8.135, 12.871], [7.048, 4.171, 7.983], [0.174, 8.834, 13.02], [9.766, 10.467, 7.694], [9.028, 0.385, 10.201], [5.624, 8.249, 9.922], [4.644, 1.25, 9.917], [3.081, 1.526, 9.465], [5.153, 3.981, 9.668], [9.523, 5.141, 9.805], [3.003, 5.303, 5.15], [2.064, 6.485, 7.313], [8.256, 0.289, 11.625], [4.413, 3.805, 16.887], [3.233, 5.68, 9.873], [8.211, 9.302, 12.288], [3.913, 1.186, 6.423], [8.534, 6.322, 10.41], [6.731, 4.2, 9.58], [6.764, 0.813, 11.424], [1.917, 5.969, 12.202], [9.46, 9.825, 6.204], [7.071, 5.573, 10.415], [7.665, 1.368, 8.036], [1.809, 9.397, 5.946], [8.213, 7.666, 9.551], [6.841, 5.403, 6.928], [6.835, 9.361, 7.955], [8.764, 7.485, 14.321], [9.44, 3.52, 10.045], [6.793, 7.977, 8.81], [0.389, 10.054, 5.42], [3.007, 0.001, 5.713], [2.866, 9.659, 15.561], [3.948, 2.685, 5.704], [3.655, 4.34, 9.099], [1.074, 7.456, 8.149], [0.328, 6.162, 5.383], [9.141, 1.09, 8.71], [9.542, 6.713, 6.261], [4.669, 2.129, 12.38], [3.537, 4.511, 7.477], [2.733, 3.12, 9.599], [3.366, 3.758, 14.074], [9.157, 3.924, 13.711], [3.166, 1.264, 7.868], [1.465, 8.93, 7.508], [10.189, 3.215, 11.421], [4.596, 9.993, 11.856], [2.218, 7.992, 5.184], [8.971, 1.261, 12.717], [4.822, 3.085, 13.698], [8.254, 5.712, 6.148], [2.114, 0.708, 10.442], [6.946, 0.243, 7.085], [9.782, 2.66, 12.905], [9.863, 8.696, 23.412], [2.859, 2.199, 21.844], [8.108, 4.603, 23.839], [8.112, 0.789, 22.324], [9.857, 2.201, 21.841], [4.61, 0.789, 22.327], [4.696, 5.101, 18.46], [8.127, 8.828, 19.773], [2.86, 7.447, 21.827], [1.111, 9.841, 23.844], [2.861, 9.088, 18.383], [8.114, 9.845, 23.845], [9.861, 4.92, 22.025], [6.362, 8.698, 23.416], [6.36, 10.174, 22.035], [1.113, 6.035, 22.307], [6.306, 6.401, 18.203], [9.812, 3.979, 18.067], [4.608, 9.844, 23.85], [2.642, 0.532, 14.68], [9.866, 7.447, 21.825], [2.862, 3.452, 23.425], [6.36, 3.456, 23.42], [8.109, 2.159, 23.796], [2.88, 2.373, 19.763], [9.859, 3.453, 23.423], [9.862, 10.174, 22.029], [8.248, 3.557, 19.944], [4.555, 10.196, 18.495], [8.142, 5.079, 18.412], [4.612, 2.157, 23.801], [6.284, 9.192, 18.065], [6.37, 7.742, 19.705], [1.111, 0.788, 22.323], [10.011, 2.564, 19.59], [1.038, 6.325, 20.086], [1.111, 7.399, 23.783], [9.896, 7.657, 19.721], [1.111, 4.597, 23.841], [0.976, 5.148, 17.672], [0.735, 6.252, 15.895], [2.857, 1.238, 18.037], [6.361, 4.92, 22.019], [8.114, 7.405, 23.778], [6.356, 2.2, 21.84], [2.863, 4.917, 22.027], [2.798, 7.548, 19.733], [8.112, 6.038, 22.305], [7.73, 4.624, 16.301], [4.612, 4.602, 23.841], [8.15, 6.299, 20.138], [2.861, 8.696, 23.415], [10.005, 9.07, 18.14], [8.189, 10.267, 18.297], [1.107, 2.154, 23.798], [4.572, 6.301, 20.189], [9.896, 1.088, 18.23], [6.549, 1.311, 17.935], [6.363, 7.45, 21.826], [1.084, 8.854, 20.026], [1.166, 1.083, 20.165], [4.456, 3.592, 19.791], [9.702, 6.552, 17.954], [8.01, 1.0, 20.132], [4.614, 7.404, 23.778], [4.643, 8.781, 19.975], [6.5, 2.385, 19.765], [2.861, 10.172, 22.031], [6.453, 3.904, 18.408], [4.688, 1.033, 20.098], [4.611, 6.036, 22.306], [1.14, 10.234, 18.51], [1.396, 9.5, 16.348], [9.068, 6.81, 11.865], [3.28, 8.377, 14.662], [3.073, 2.367, 15.96], [0.712, 2.281, 13.548], [4.172, 6.414, 13.779], [4.26, 10.025, 16.408], [10.119, 8.131, 16.155], [6.353, 2.979, 16.49], [2.859, 6.07, 18.175], [1.386, 3.584, 19.321], [5.991, 6.772, 15.132], [1.617, 0.16, 12.587], [1.55, 3.791, 16.313], [8.286, 9.564, 16.335], [1.042, 4.716, 14.158], [6.293, 8.916, 15.485], [5.182, 2.082, 14.936], [7.591, 5.463, 14.424], [5.619, 7.664, 12.552]]}, "structure_after_r2SCAN": {"cell_angstrom": [10.5, 10.5, 29.0], "elements": "O O Si O Si O Si O O O O Si O Si O O Si O O O O O O Si O O O O Si O O O Si Si Si O O Si O O Si O Si O O Si Si O O Si O Si Si O Si Si O O O O O O O O O O O Si O O Si Si Hf O O Hf O Hf Hf O O O O O O Hf O Hf O O O O O Hf Hf O Hf Hf O O Hf Hf O O Hf Hf Hf O O Hf O Hf O O O O O O Hf Hf O O O Hf O Hf O O O O O O O O O O O O Hf O O O Hf Hf O O O Lu O Nd O Lu Lu O O O Nd O O Nd Nd O Lu O", "tags": "11100011000100101010111111001111011110100100110001010000101110011011010122222211221222221121222212211121121121211122221212121121112111112112112111111111111111111111", "positions_angstrom": [[7.842, 3.15, 10.218], [3.431, 7.754, 11.296], [2.383, 6.602, 10.772], [10.055, 2.446, 8.946], [4.059, 4.326, 5.996], [10.076, 6.903, 7.788], [4.915, 8.434, 11.36], [6.08, 4.281, 13.203], [9.13, 8.247, 5.909], [6.52, 6.773, 7.751], [8.006, 0.011, 5.841], [5.203, 0.856, 11.234], [5.602, 4.932, 5.93], [1.937, 6.441, 5.688], [1.297, 7.35, 9.767], [5.473, 0.71, 6.579], [9.346, 8.012, 12.79], [7.048, 4.171, 7.983], [0.269, 8.636, 13.219], [9.766, 10.467, 7.694], [9.085, 0.355, 10.181], [5.637, 8.235, 9.921], [4.707, 1.125, 9.746], [3.117, 1.475, 9.455], [5.177, 3.977, 9.676], [9.544, 5.106, 9.712], [3.003, 5.303, 5.15], [2.064, 6.485, 7.313], [8.29, 0.216, 11.577], [4.74, 3.459, 16.57], [3.242, 5.655, 9.798], [8.401, 9.237, 12.246], [3.913, 1.186, 6.423], [8.589, 6.306, 10.313], [6.752, 4.192, 9.584], [6.753, 0.511, 11.312], [1.954, 5.872, 12.129], [9.46, 9.825, 6.204], [7.12, 5.577, 10.394], [7.665, 1.368, 8.036], [1.809, 9.397, 5.946], [8.232, 7.674, 9.514], [6.841, 5.403, 6.928], [6.835, 9.361, 7.955], [8.763, 7.282, 14.145], [9.452, 3.506, 10.029], [6.793, 7.977, 8.81], [0.389, 10.054, 5.42], [3.007, 0.001, 5.713], [3.201, 9.473, 15.191], [3.948, 2.685, 5.704], [3.68, 4.294, 9.091], [1.074, 7.456, 8.149], [0.328, 6.162, 5.383], [9.141, 1.09, 8.71], [9.542, 6.713, 6.261], [4.766, 2.16, 12.052], [3.537, 4.511, 7.477], [2.79, 3.07, 9.63], [3.593, 3.759, 13.808], [9.454, 3.768, 13.678], [3.166, 1.264, 7.868], [1.465, 8.93, 7.508], [10.248, 3.176, 11.365], [4.475, 9.982, 11.761], [2.218, 7.992, 5.184], [8.825, 1.286, 12.668], [5.02, 3.069, 13.37], [8.254, 5.712, 6.148], [2.164, 0.626, 10.402], [6.946, 0.243, 7.085], [9.919, 2.479, 12.806], [10.231, 8.314, 22.992], [3.228, 1.816, 21.423], [8.476, 4.22, 23.418], [8.48, 0.406, 21.903], [10.226, 1.819, 21.42], [4.978, 0.406, 21.906], [5.062, 4.761, 18.098], [8.5, 8.47, 19.354], [3.228, 7.064, 21.406], [1.479, 9.458, 23.424], [3.242, 8.763, 17.962], [8.482, 9.463, 23.424], [10.23, 4.537, 21.604], [6.73, 8.315, 22.996], [6.728, 9.791, 21.614], [1.481, 5.652, 21.886], [6.683, 6.02, 17.833], [10.176, 3.628, 17.697], [4.976, 9.462, 23.429], [3.02, 0.385, 14.367], [10.234, 7.065, 21.404], [3.23, 3.07, 23.004], [6.729, 3.073, 23.0], [8.477, 1.777, 23.375], [3.246, 2.03, 19.359], [10.228, 3.071, 23.002], [10.231, 9.791, 21.608], [8.606, 3.173, 19.559], [4.96, 9.852, 18.068], [8.489, 4.696, 18.053], [4.981, 1.775, 23.38], [6.668, 8.802, 17.616], [6.748, 7.379, 19.293], [1.479, 0.405, 21.902], [10.384, 2.215, 19.19], [1.395, 5.949, 19.6], [1.479, 7.016, 23.362], [10.248, 7.302, 19.3], [1.48, 4.214, 23.42], [1.284, 4.91, 17.38], [1.066, 6.066, 15.552], [3.243, 0.924, 17.608], [6.729, 4.538, 21.598], [8.482, 7.022, 23.357], [6.724, 1.817, 21.419], [3.231, 4.535, 21.606], [3.184, 7.223, 19.304], [8.48, 5.655, 21.884], [7.971, 4.277, 15.982], [4.981, 4.219, 23.42], [8.502, 5.94, 19.755], [3.229, 8.313, 22.994], [10.379, 8.711, 17.702], [8.568, 9.915, 17.889], [1.475, 1.772, 23.377], [4.941, 5.965, 19.791], [10.263, 0.742, 17.838], [6.824, 0.908, 17.546], [6.731, 7.068, 21.405], [1.454, 8.487, 19.608], [1.545, 0.732, 19.755], [4.802, 3.254, 19.437], [10.01, 6.166, 17.6], [8.361, 0.624, 19.709], [4.983, 7.021, 23.357], [5.029, 8.443, 19.545], [6.843, 2.004, 19.376], [3.229, 9.789, 21.61], [6.786, 3.522, 18.06], [5.041, 0.668, 19.689], [4.98, 5.654, 21.885], [1.505, 9.895, 18.116], [1.752, 9.386, 16.003], [9.256, 6.771, 11.714], [3.283, 8.22, 14.195], [3.332, 2.169, 15.66], [0.838, 1.901, 13.298], [4.332, 6.278, 13.611], [4.657, 9.65, 15.954], [10.525, 8.009, 15.617], [6.669, 2.592, 16.141], [3.248, 5.763, 17.764], [1.756, 3.245, 18.938], [6.115, 6.487, 14.955], [1.845, -0.132, 12.487], [1.825, 3.558, 15.994], [8.671, 9.392, 15.908], [1.255, 4.477, 13.921], [6.682, 8.617, 15.112], [5.446, 1.995, 14.511], [7.751, 5.246, 14.199], [5.745, 7.793, 12.564]]}, "notes_on_the_results": {"known_limit": "Where our DFT code holds a lanthanide's 4f shell in the core, it uses pslibrary's PAW files with an added f projector. That projector was set by agreement with VASP, so a repeat in VASP isn't wholly independent. "}, "run_times": ["melt and quench of 2 cells with the learned potential PET-MAD, 64 runs (164 atoms): 2,451 to 6,297 s each on 4 vCPUs (AMD EPYC, Intel Xeon).", "r²SCAN relaxation in our DFT code, 128 runs (164 atoms): 128 to 1,250 s each on 16 vCPUs (AMD EPYC, Intel Xeon).", "HSE06 single point in our DFT code, 4 runs (164 atoms): 422 to 1,020 s each on 16 vCPUs (AMD EPYC, Intel Xeon)."]}